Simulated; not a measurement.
{"formula": "NpO2(CO3)", "space_group": "Imm2", "property": "magnetic ordering temperature, exchange couplings and magnons", "method": {"name": "r²SCAN+rVV10 fit to collinear orders' energies, with a classical Monte Carlo", "program": "The DFT code and UppASD 6.0.2", "known_error": "Our tests had too few crystals with such spins to give its error."}, "notes": ["The couplings are from the energies of collinear orders, with the relaxed crystal held. 18 runs were made, in cells of up to 28 atoms. The k-meshes have 54 to 147 points.", "The Curie–Weiss temperature is much rougher than an ordering temperature, and can have the wrong sign where couplings compete.", "With the same couplings, quantum spins S would have mean-field and Curie–Weiss temperatures (S + 1)/S times as large as these classical ones.", "The remaining notes are on the crystal's structure and ground state.", "A partly filled 5f shell has several states in r²SCAN, and a calculation can end in one that is up to 0.1 eV per atom above the lowest, with another gap and another ranking of the magnetic orders.", "The ground state's moments on neptunium are the spins alone, without the orbital moments that spin–orbit coupling brings. The real moments on neptunium, and their order, may be quite different, or they may vanish.", "r²SCAN puts the filled 5f levels of neptunium too high and the empty ones too low, so the real gap may be much wider than r²SCAN's, as it was by 1.5 to 2 eV in our tests of three dioxides.", "With spin–orbit coupling a gap in r²SCAN+rVV10 is usually too narrow, so it needn't be nearer the real one than the gap without.", "r²SCAN+rVV10 can choose the wrong magnetic order, or give one to a crystal that really has none."], "caution": "Some of these results are doubtful; see the notes after them.", "values": {"neel_temperature_K": null}, "structure": {"cell": {"a": 4.814, "b": 8.986, "c": 4.27}, "sites": [["Np", "2a", 0, 0, 0], ["C", "2b", 0, 0.5, 0.1169], ["O", "2b", 0, 0.5, 0.4202], ["O", "4c", 0.2632, 0, 0.487], ["O", "4d", 0, 0.1936, 0.9984]], "relaxed_in": "r²SCAN+rVV10", "starting_structure": "a calculated one, made by putting other elements into a structure from the Materials Project or the Crystallography Open Database and relaxing it with the learned potential PET-OMat"}, "ground_state": {"method": "r²SCAN+rVV10", "program": "dft", "energy_above_hull_meV_per_atom": 0, "magnetic_order": "antiferromagnetic"}, "notes_on_the_results": {"notes": ["Because of the f moments of Np, none of the figures below is given as a value.", "They are fitted to E = −Σ J e·e over pairs of unit vectors, so a positive J favours parallel spins. There are 6 couplings, out to 8.5 Å, which take in those of longer bonds. Of the couplings, 2 are too small to tell from none, and taken as none. The fit misses the energies by 0.00 meV per spin, where those energies span 1.9 meV per spin. The spins are Np 1.0 μB, by the orders' net moments. Spin–orbit coupling is left out, and the functional describes the f moments of Np badly, so what follows may be far from the truth.", "The chief couplings in meV, each with the first atom's number of such neighbours and how their spins lie: Np–Np −0.50 (2 at 4.27 Å, opposed), −0.42 (2 at 4.81 Å, opposed), 0.00 (8 at 5.53 Å, half opposed), −0.03 (4 at 6.43 Å, parallel).", "All of one atom's couplings add up to: Np +1.72 meV. In such a sum each counts as positive where it favours this order. In the model, parallel spins lie 1.8 meV per spin above this order, with the structure held.", "In the model this order is stable against every small turn, so no spiral, canting or other order lies lower.", "In a classical Monte Carlo (UppASD) it orders at 2.7 K, against 6.7 K in mean field. In one direction its order has next to no stiffness, since its layers or chains are hardly coupled or since couplings cancel, and a lone layer or chain of such spins never quite orders. So the Monte Carlo's figure is only an estimate: the temperature at which the order spreads across the finite sample that was simulated, or across one of its layers. Whether and where the real crystal orders would depend on its anisotropy and on quantum fluctuations, which are left out. The Curie–Weiss temperature is −7.6 K for these classical spins.", "Magnons, by UppASD's linear spin-wave theory without anisotropy: their band is 3.5 meV wide, and long waves travel at 1.7 km/s in the fastest direction. The long waves' speed in the slowest direction couldn't be settled."]}, "run_times": {"this_property": ["r²SCAN+rVV10 single point, 16 runs (spin-polarised): from 14 s (14 atoms, 120 k-points) to 2.2 min (28 atoms, 60 k-points) on 16 vCPUs, summing to 11 min.", "r²SCAN+rVV10 single point, 2 runs (14 atoms, 108 k-points, spin-polarised): 69 to 76 s each on 4 vCPUs (Intel Xeon).", "UppASD, classical Heisenberg Monte Carlo temperature scan with the model's ground state and spin waves (2 spins and 16 couplings per cell, supercells of some thousands of spins): 23 s on 16 vCPUs (Intel Xeon).", "Together these used 3.3 vCPU-hours."]}}